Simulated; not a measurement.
{"formula": "Au2InGeTe4", "space_group": "I-4", "property": "Mössbauer parameters", "of": {"nucleus": "197Au"}, "method": {"name": "r²SCAN+rVV10", "program": "dft", "known_error": "Those of linear gold(I) were 11 to 38% too small, and those of square-planar gold(III) up to 1.9 mm/s off, most of all where the measured one is near zero."}, "notes": ["Spin–orbit coupling is left out, which can move the gradients at and beside Au, In and Te. In our tests it moved some heavy elements' by next to nothing, and Bi's in Bi₂Se₃ by over half."], "structure": {"cell": {"a": 6.385, "c": 12.653}, "sites": [["Au", "2a", 0, 0, 0], ["Au", "2c", 0, 0.5, 0.25], ["In", "2b", 0, 0, 0.5], ["Ge", "2d", 0, 0.5, 0.75], ["Te", "8g", 0.2401, 0.2463, 0.1273]], "relaxed_in": "r²SCAN+rVV10", "starting_structure": "a calculated one from the Alexandria database"}, "values": {"sites": {"Au1": {"isomer_shift_mm_per_s": null, "quadrupole_splitting_mm_per_s": 0.0, "Vzz_1e21_V_per_m2": 0.042, "asymmetry": 0, "Vzz_axis": "along c"}, "Au2": {"isomer_shift_mm_per_s": null, "quadrupole_splitting_mm_per_s": 0.2, "Vzz_1e21_V_per_m2": 1.86, "asymmetry": 0, "Vzz_axis": "along c"}}}, "ground_state": {"method": "r²SCAN+rVV10", "program": "dft", "energy_above_hull_meV_per_atom": 133, "magnetic_order": "none"}, "notes_on_the_results": {"notes": ["The parameters are for atoms at rest. Velocities are for the γ ray of 77.3 keV. The splitting has the sign of eQVzz, for the ground level's tabulated quadrupole moment Q of +547 mb (Stone, IAEA, INDC(NDS)-0833, 2021). A site's number counts its element's sites in the structure's order.", "At Au1 the isomer shift comes out as −0.46 mm/s.", "At Au2 the isomer shift comes out as −0.29 mm/s.", "By Löwdin's projections in the DFT code, Au1's d orbitals hold 9.78 electrons, and dxy + dx²−y² − (dxz + dyz)/2 − dz² is 0.00, with z along the axis of Vzz; Au2's d orbitals hold 9.78 electrons, and dxy + dx²−y² − (dxz + dyz)/2 − dz² is +0.02, with z along the axis of Vzz. These counts move charge from anions to cations, so they compare only between sites with like neighbours, and to about 0.03 electron. A positive imbalance makes Vzz more positive, but uneven p orbitals, which aren't counted, often outweigh it.", "The isomer shift is against a source in Pt, from the density at the nucleus by a straight line that is fitted to the measured shifts of 12 sites. It misses those by nearly a fifth of their range, so the shift isn't given as a value."]}, "run_times": {"this_property": ["r²SCAN+rVV10 single point with electric field gradients (8 atoms, 1,600 k-points): 2.3 min on 4 vCPUs (Intel Xeon).", "r²SCAN+rVV10 single point with electric field gradients on a coarser k-mesh as a check (8 atoms, 800 k-points): 2.8 min on 4 vCPUs (Intel Xeon).", "r²SCAN+rVV10 single point (8 atoms, 432 k-points): 23 s on 16 vCPUs (AMD EPYC).", "Together these used 26 vCPU-minutes."]}}